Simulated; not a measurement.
{"formula": "LaCu2O4", "space_group": "C2/c", "property": "phonon spectrum", "method": {"name": "harmonic phonons by finite displacements in r²SCAN", "program": "The DFT code for the forces and phonopy 4.13 for the interpolation, with our own scripts for the force constants and sums", "known_error": "In our tests of r²SCAN on magnetic insulators, mostly with a U, the highest optical frequency at Γ, without any longitudinal shift, was typically 1% from the measured one and at worst 35% (17 crystals), and the entropy, which lacks the spins' part, up to 22% too low (4)."}, "notes": ["The force constants are from frozen waves at 6 distinct wavevectors, on a superlattice that is at least 11 Å across.", "The LO–TO splitting is from Born charges and ε∞ found by perturbation theory with PBEsol+U, on the crystal as relaxed in PBEsol+U, with a U of 7 eV on Cu, so the longitudinal modes and the highest frequency are less sure than the rest.", "The optical frequencies at Γ are without the shift of the longitudinal modes.", "The sums over the modes are given whether or not the crystal survives to each temperature, and leave out anharmonicity, thermal expansion and the spins' part.", "An instability between the calculated wavevectors could be missed, as could a weak one to a uniform strain.", "The Debye temperature is that of a Debye spectrum with the same mean frequency, and can lie far from the usual one, which rests on the sound waves.", "The dispersion's lines are in the reciprocal axes of the conventional cell, and run from Γ up to the wave that doubles the primitive cell. A point with * is interpolated, which is least sure for the lowest branches, and can make a real mode imaginary. At ζ = 0 the longitudinal modes have their shift for that direction.", "Wavevectors q are in the reciprocal axes of the conventional cell. After ≡ comes the shortest equivalent one.", "The remaining notes are on the crystal's structure and ground state.", "r²SCAN can choose the wrong magnetic order, or give one to a crystal that really has none."], "caution": "The crystal's structure or ground state is in some doubt; see the notes after the results.", "structure": {"cell": {"a": 8.201, "b": 9.746, "c": 5.843, "beta": 133.87}, "sites": [["La", "4e", 0, 0.3754, 0.25], ["Cu", "4a", 0, 0, 0], ["Cu", "4c", 0.25, 0.25, 0], ["O", "8f", 0.1504, 0.1757, 0.1761], ["O", "8f", 0.2261, 0.4221, 0.1117]], "relaxed_in": "r²SCAN", "starting_structure": "a calculated one from the Materials Project"}, "values": {"has_imaginary_modes": false, "highest_frequency_cm-1": 624, "optical_frequencies_at_gamma_cm-1": [133, 140, 146, 148, 151, 162, 166, 173, 175, 187, 190, 192, 248, 249, 265, 278, 288, 295, 310, 328, 354, 362, 384, 392, 419, 440, 446, 473, 477, 485, 497, 510, 511, 529, 565, 567, 580, 597, 620], "highest_longitudinal_frequency_at_gamma_cm-1": 621, "frequencies_at_zone_boundary_cm-1": {"q = (1/2, 1/2, 1/2)": [67, 87, 91, 102, 114, 139, 149, 154, 157, 166, 176, 180, 180, 196, 202, 210, 239, 255, 285, 290, 299, 326, 348, 348, 372, 380, 396, 413, 431, 458, 463, 465, 478, 503, 529, 536, 552, 566, 571, 572, 604, 624], "q = (1/2, 1/2, 0)": [73, 90, 92, 99, 114, 133, 149, 162, 162, 172, 173, 177, 187, 188, 199, 211, 230, 262, 282, 295, 309, 315, 336, 363, 368, 382, 399, 411, 429, 454, 472, 481, 486, 497, 509, 541, 543, 563, 584, 592, 595, 603], "q = (1, 0, 0) ≡ (0, 1, 0)": [82, 87, 106, 108, 130, 133, 139, 144, 154, 162, 167, 179, 183, 196, 201, 204, 226, 238, 288, 303, 313, 323, 342, 343, 370, 373, 393, 417, 438, 450, 462, 469, 474, 505, 529, 545, 549, 563, 565, 574, 611, 617], "q = (1, 0, 1/2)": [92, 92, 100, 100, 128, 128, 139, 139, 160, 160, 178, 178, 187, 187, 203, 203, 262, 262, 292, 292, 307, 307, 349, 349, 375, 375, 381, 381, 455, 455, 469, 469, 498, 498, 518, 518, 557, 557, 583, 583, 613, 613], "q = (0, 0, 1/2)": [95, 95, 103, 103, 123, 123, 137, 137, 163, 163, 175, 175, 184, 184, 215, 215, 257, 257, 284, 284, 307, 307, 346, 346, 376, 376, 409, 409, 442, 442, 457, 457, 503, 503, 526, 526, 553, 553, 591, 591, 598, 598]}, "dispersion_cm-1": {"(ζ, 0, 0)": {"ζ = 0": [0, 0, 0, 133, 140, 146, 151, 161, 166, 167, 173, 178, 187, 190, 193, 249, 250, 271, 278, 288, 295, 310, 345, 359, 362, 384, 392, 419, 440, 473, 477, 482, 497, 502, 510, 511, 529, 567, 570, 580, 600, 620], "ζ = 1/2*": [67, 68, 101, 112, 117, 132, 146, 152, 153, 171, 172, 172, 181, 200, 206, 219, 243, 261, 271, 304, 304, 309, 346, 357, 365, 387, 399, 402, 442, 459, 462, 476, 496, 506, 516, 531, 544, 565, 570, 574, 607, 614], "ζ = 1": [82, 87, 106, 108, 130, 133, 139, 144, 154, 162, 167, 179, 183, 196, 201, 204, 226, 238, 288, 303, 313, 323, 342, 343, 370, 373, 393, 417, 438, 450, 462, 469, 474, 505, 529, 545, 549, 563, 565, 574, 611, 617]}, "(0, ζ, 0)": {"ζ = 0": [0, 0, 0, 139, 140, 146, 148, 151, 162, 166, 175, 178, 187, 192, 196, 248, 249, 265, 278, 288, 295, 321, 328, 354, 362, 392, 392, 420, 440, 446, 476, 477, 485, 503, 510, 511, 529, 565, 567, 597, 610, 621], "ζ = 1/2*": [47, 49, 112, 128, 131, 146, 147, 152, 160, 161, 172, 172, 176, 176, 194, 226, 236, 269, 283, 288, 298, 325, 335, 357, 365, 377, 387, 433, 438, 452, 464, 470, 478, 502, 508, 533, 534, 569, 582, 597, 598, 614], "ζ = 1": [82, 87, 106, 108, 130, 133, 139, 144, 154, 162, 167, 179, 183, 196, 201, 204, 226, 238, 288, 303, 313, 323, 342, 343, 370, 373, 393, 417, 438, 450, 462, 469, 474, 505, 529, 545, 549, 563, 565, 574, 611, 617]}, "(0, 0, ζ)": {"ζ = 0": [0, 0, 0, 133, 143, 146, 151, 157, 161, 166, 173, 178, 187, 190, 192, 249, 254, 269, 278, 288, 295, 310, 351, 356, 362, 384, 392, 419, 440, 463, 473, 477, 497, 499, 510, 511, 529, 567, 580, 585, 600, 620], "ζ = 1/4*": [52, 57, 100, 110, 131, 134, 138, 147, 162, 168, 169, 174, 189, 191, 199, 237, 245, 276, 278, 286, 293, 311, 353, 360, 365, 384, 394, 419, 434, 457, 459, 473, 490, 507, 511, 530, 539, 561, 581, 589, 598, 614], "ζ = 1/2": [95, 95, 103, 103, 123, 123, 137, 137, 163, 163, 175, 175, 184, 184, 215, 215, 257, 257, 284, 284, 307, 307, 346, 346, 376, 376, 409, 409, 442, 442, 457, 457, 503, 503, 526, 526, 553, 553, 591, 591, 598, 598]}}, "density_of_states": {"bin_width_cm-1": 40, "percent_of_modes": [0, 3, 6, 11, 14, 5, 5, 8, 5, 8, 4, 9, 6, 6, 7, 4]}, "mean_frequency_cm-1": 326, "mean_frequency_by_element_cm-1": {"La": 137, "Cu": 244, "O": 413}, "debye_temperature_of_the_mean_frequency_K": 624, "widest_gap_cm-1": 0, "zero_point_energy_meV_per_atom": 60.5, "vibrational_free_energy_meV_per_atom": {"50 K": 60, "100 K": 59, "200 K": 49, "298 K": 32, "600 K": -59, "1000 K": -236}, "vibrational_entropy_J_per_K_mol_atoms": {"50 K": 1.2, "100 K": 5.0, "200 K": 13.4, "298 K": 20.6, "600 K": 36.0, "1000 K": 48.2}, "isochoric_heat_capacity_J_per_K_mol_atoms": {"50 K": 3.0, "100 K": 8.4, "200 K": 16.0, "298 K": 19.9, "600 K": 23.4, "1000 K": 24.4}, "isochoric_specific_heat_at_298_K_J_per_g_K": 0.421, "mean_on_site_force_constant_N_per_m": {"La": 179, "Cu": 297, "O": 178}, "rms_displacement_along_one_axis_at_298_K_Å": {"La": 0.07, "Cu": 0.07, "O": 0.082}, "rms_displacement_along_one_axis_at_0_K_Å": {"La": 0.032, "Cu": 0.038, "O": 0.056}, "rms_displacement_by_axis_at_298_K_Å": {"La": {"a": 0.073, "b": 0.065, "c": 0.072}, "Cu": {"a": 0.076, "b": 0.06, "c": 0.076}, "O": {"a": 0.088, "b": 0.071, "c": 0.086}}}, "ground_state": {"method": "r²SCAN", "program": "dft", "energy_above_hull_meV_per_atom": 0, "magnetic_order": "antiferromagnetic", "kind_of_order_is_decided_in_this_method": false}, "notes_on_the_results": {"notes": ["The zone's boundary is listed only where a wave doubles the cell. The softest mode there has 67% of its kinetic energy on La, 17% on O and 16% on Cu.", "The spectrum has no gap wider than 6 cm⁻¹.", "The forces are those of its calculated antiferromagnetic order at 0 K.", "The remaining notes are on the crystal's structure and ground state.", "The magnetic order is undecided, since the lowest states are too close to rank with confidence.", "Without a U, the gap in r²SCAN of a compound with moments on an open d shell can be several times too narrow."]}, "run_times": {"this_property": ["r²SCAN single point, 110 runs (spin-polarised): from 39 s (14 atoms, 384 k-points) to 3.3 min (28 atoms, 192 k-points) on 16 vCPUs (AMD EPYC), summing to 3.3 h.", "PBEsol+U single point, 4 runs (14 atoms, spin-polarised): from 12 s (36 k-points, light settings) to 21 s (60 k-points) on 4 vCPUs (AMD EPYC), summing to 65 s.", "PBEsol+U single point, 2 runs (14 atoms, spin-polarised): 18 s (256 k-points) and 36 s (252 k-points) on 16 vCPUs (AMD EPYC).", "PBEsol+U search for the lowest filling of the orbitals, 2 runs (14 atoms, 16 k-points, spin-polarised, light settings): 9 to 18 s each on 4 vCPUs (AMD EPYC).", "PBEsol+U relaxation (14 atoms, 5×5×5 k-mesh, spin-polarised, 7 steps): 30 s on 16 vCPUs (AMD EPYC).", "PBEsol+U single point with band energies, 3 runs (14 atoms, 252 k-points, spin-polarised): from 22 s (bands at 69 k-points) to 42 s (bands at 423 k-points) on 16 vCPUs (AMD EPYC), summing to 88 s.", "PBEsol+U DFPT permittivity and Born charges with their ground state (14 atoms, 252 k-points, 640-point k-mesh for the field's response in a reduced basis, spin-polarised): 7.4 min on 32 vCPUs (AMD EPYC).", "phonopy, phonon spectrum and thermal properties from given force constants (14 atoms): 8 s on 4 vCPUs (AMD EPYC).", "phonopy, phonon density of states from given force constants (14 atoms): 4 s on 4 vCPUs (AMD EPYC).", "phonopy, phonon dispersion from given force constants (14 atoms): 2 s on 4 vCPUs (AMD EPYC).", "Together these used 57 vCPU-hours."]}}